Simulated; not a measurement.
{"formula": "Ru", "space_group": "R-3m", "property": "orbital make-up of the electronic states", "method": {"name": "r²SCAN, with Löwdin's projections of the states", "program": "our DFT code", "known_error": "In our tests on 61 crystals, our DFT code and VASP agreed within 0.05 eV on a centre and 1 point on a share nine times in ten, but another choice of orbitals often changes a share by 10 to 60% of itself, and typically moves a centre by 0.1 eV, or by 0.3 for an early metal's d and 0.7 for a metal's p."}, "notes": ["Our DFT code projects the states on free atoms' orbitals, made orthogonal by Löwdin's method, and our own script averages over energy, so counts and shares are approximate.", "A shell's centre is the mean energy of the middle 80% of its filled states, over all its element's atoms, and its marks are the means around their 10% and 90% points. Its count includes its share of the bonds, so a formally empty shell has one too.", "Energies are from the Fermi level, and states are counted down to −12 eV. A shell may have gaps between its marks, so its centre is a mean and needn't be a level. Weight in a distant band can pull a mark far out, and the centre too.", "Densities of states are of both spins, and are converged to about 5%, except beside narrow peaks and in dips. Those at the Fermi level are averaged over about 0.1 eV, so beside a steep edge they take in its tail.", "The rest of the states lies in shells that aren't named, such as most elements' outer s, or in no orbital, as between the atoms. Most metals' empty p shells aren't projected on, so their neighbours' counts and shares take in part of that weight."], "structure": {"cell": {"a": 2.7, "c": 19.29}, "sites": [["Ru", "3a", 0, 0, 0], ["Ru", "6c", 0, 0, 0.2206]], "relaxed_in": "r²SCAN", "starting_structure": "a calculated one from the Open Quantum Materials Database"}, "values": {"filled_shells": {"Ru 4d": {"electrons_per_atom": 7.1, "centre_eV": -3.31, "lower_mark_eV": -5.8, "upper_mark_eV": -0.9}}, "states_at_the_fermi_level_per_eV_per_atom": 0.82, "mean_states_per_eV_per_atom_in_ranges_from_the_fermi_level": {"−1.5 to 0 eV": 0.95, "−0.3 to 0 eV": 0.74, "0 to 0.3 eV": 0.96, "0 to 1.5 eV": 1.18}, "shares_at_the_fermi_level_percent": {"Ru 4d": 94, "the rest": 6}, "states_at_the_fermi_level_per_eV_per_atom_of_its_element": {"Ru 4d": 0.77}}, "ground_state": {"method": "r²SCAN", "program": "our DFT code", "energy_above_hull_meV_per_atom": 42, "magnetic_order": "none"}, "notes_on_the_results": {"notes": ["Within 1.5 eV of the Fermi level the density of states, per eV and atom and averaged over about 0.1 eV, is highest (1.63) at the upper end of that range. Within 1.5 eV of the Fermi level it is lowest (0.71) at −0.25 eV.", "The remaining notes are on the crystal's structure and ground state.", "Another structure of this formula, a measured one (COD 9017842) in space group P6_3/mmc, lies 41 meV per atom below the crystal."]}, "run_times": {"this_property": ["Our DFT code, r²SCAN single point with density of states (3 atoms, 15×15×15 k-mesh, 28×28×28 k-mesh for the density of states): 12 s on 16 vCPUs (AMD EPYC)."]}}